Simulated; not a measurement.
{"formula": "HfO2", "space_group": "Pca2_1", "property": "elastic stiffness", "method": {"name": "r²SCAN, from the stresses under strains of about 1% with the atoms relaxed, at 0 K", "program": "dft", "known_error": "In our tests of r²SCAN on semiconductors and insulators without moments, the bulk modulus was typically 6% from the measured one (167 crystals), and the shear modulus 4%, mostly too high (57)."}, "notes": ["The constants are the independent ones, in Voigt's notation, with x along a and y in the plane of a and b.", "The first three moduli are a polycrystal's, as Hill's means of Reuss's and Voigt's bounds, and they give the sound speeds and the Debye temperature. The hydrostatic bulk modulus is a single crystal's, in the limit of zero pressure. The minimum conductivity is Cahill's estimate of what vibrations alone would carry in the same solid fully disordered, at high temperature, and isn't the crystal's.", "An elastically stable crystal can still have unstable vibrations.", "The values leave out spin–orbit coupling.", "The remaining notes are on the crystal's structure and ground state.", "The gap in r²SCAN is typically 20 to 30% too narrow, by our tests."], "structure": {"cell": {"a": 5.247, "b": 5.03, "c": 5.059}, "sites": [["Hf", "4a", 0.0325, 0.233, 0], ["O", "4a", 0.133, 0.43, 0.3604], ["O", "4a", 0.2321, 0.9612, 0.7499]], "relaxed_in": "r²SCAN", "starting_structure": "a calculated one from the Materials Project"}, "values": {"bulk_modulus_GPa": 222, "shear_modulus_GPa": 119, "young_modulus_GPa": 302, "poisson_ratio": 0.27, "elastically_stable": true, "elastic_constants_GPa": {"C11": 389, "C12": 148, "C13": 112, "C22": 418, "C23": 133, "C33": 411, "C44": 97.2, "C55": 93.7, "C66": 137}, "density_g_per_cm3": 10.5, "hydrostatic_bulk_modulus_GPa": 222, "bulk_modulus_bounds_GPa": [222, 223], "shear_modulus_bounds_GPa": [117, 121], "universal_anisotropy_index": 0.18, "bulk_over_shear_modulus": 1.87, "young_moduli_along_x_y_z_GPa": [325, 340, 356], "linear_compressibilities_along_x_y_z_per_TPa": [1.62, 1.32, 1.57], "longitudinal_sound_speed_km_per_s": 6.03, "transverse_sound_speed_km_per_s": 3.37, "mean_sound_speed_km_per_s": 3.75, "debye_temperature_K": 500, "minimum_lattice_thermal_conductivity_W_per_m_K": 1.4}, "measured": ["Measured on HfO2 (P21/c): Debye temperature 484 K (polycrystal, from elastic constants, from sonic-resonance elastic moduli).", "Measured on HfO2 (phase not stated): Poisson's ratio 0.25 (bulk value).", "Measured on HfO2 (phase not stated): Poisson's ratio 0.2.", "Measured on HfO2 (phase not stated): Young's modulus 220 GPa.", "Measured on HfO2 (P21/c): Young's modulus 283.6 GPa (powder, sonic resonance at room temperature).", "Measured on HfO2 (monoclinic, P21/c): Young's modulus 240 GPa (298 K).", "Measured on HfO2 (PbCl2 type, Pnma): bulk modulus 340 GPa.", "Measured on HfO2 (tetragonal, P42/nmc): density 10 g/cm³.", "Measured on HfO2 (P21/c): shear modulus 109.2 GPa (powder, sonic resonance at room temperature)."], "ground_state": {"method": "r²SCAN", "program": "dft", "energy_above_hull_meV_per_atom": 20, "magnetic_order": "none"}, "notes_on_the_results": {"notes": ["The remaining notes are on the crystal's structure and ground state.", "The crystal lies 20 meV per atom above another structure of this formula, a measured one (COD 1528988) in space group P2_1/c."]}, "run_times": {"this_property": ["r²SCAN relaxation in a fixed cell for the elastic constants, 6 runs (12 atoms, 128 k-points): from 29 s (5 steps) to 50 s (6 steps) on 16 vCPUs (AMD EPYC), summing to 4.0 min.", "r²SCAN relaxation in a fixed cell for the elastic constants (12 atoms, 128 k-points, 3 steps): 47 s on 4 vCPUs (AMD EPYC).", "Together these used 68 vCPU-minutes."]}}